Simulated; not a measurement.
{"formula": "Sn3WO6", "space_group": "C2/c", "property": "band gap", "method": {"name": "HSE06, without phonons or spin–orbit coupling, but for the values that name the coupling", "program": "dft", "known_error": "In our tests on 25 oxides of early transition metals to which it gave 2 to 4 eV, HSE06 missed the measured gap, mostly an edge of absorption, by 0.4 eV on average, and was usually too wide."}, "notes": ["HSE06's band edges were sought on its k-mesh, at points where the ground state's bands lie at or near their edges, and where its own levels pointed to a narrower gap. So a place that symmetry doesn't fix is usually taken from those bands, and is only rough.", "The change that spin–orbit coupling makes to the gap is from HSE06 made self-consistent with it.", "Coordinates of k are in the reciprocal axes of the conventional cell."], "values": {"band_gap_eV": 2.66, "gap_type": "direct", "valence_top_at": "near k = (0, 0.17, 0)", "conduction_bottom_at": "near k = (0, 0.17, 0)", "least_direct_gap_eV": 2.66, "band_gap_with_spin_orbit_eV": 2.64, "least_direct_gap_with_spin_orbit_eV": 2.64}, "structure": {"cell": {"a": 12.684, "b": 8.04, "c": 13.693, "beta": 111.49}, "sites": [["Sn", "8f", 0.0733, 0.1262, 0.1171], ["Sn", "8f", 0.1624, 0.4364, 0.3721], ["Sn", "8f", 0.1668, 0.1494, 0.8844], ["W", "8f", 0.0792, 0.3689, 0.5913], ["O", "8f", 0.0441, 0.1453, 0.5432], ["O", "8f", 0.0455, 0.4004, 0.0796], ["O", "8f", 0.0634, 0.3568, 0.8799], ["O", "8f", 0.1707, 0.3417, 0.722], ["O", "8f", 0.1869, 0.3926, 0.5307], ["O", "8f", 0.2101, 0.1407, 0.0596]], "relaxed_in": "r²SCAN+rVV10", "starting_structure": "a calculated one from the Materials Project"}, "ground_state": {"method": "r²SCAN+rVV10", "program": "dft", "energy_above_hull_meV_per_atom": 35, "band_gap_eV": 2.09, "band_gap_with_spin_orbit_eV": 2.07, "magnetic_order": "none"}, "run_times": {"this_property": ["HSE06 single point with band energies (40 atoms, 18 k-points, bands at 3 k-points): 48 s on 32 vCPUs (AMD EPYC).", "HSE06 single point with band energies (40 atoms, 9 k-points, bands at 2 k-points): 52 s on 16 vCPUs (AMD EPYC).", "HSE06+SOC single point with band energies (40 atoms, 9 k-points, bands at 2 k-points): 9.2 min on 8 vCPUs (AMD EPYC).", "Together these used 1.9 vCPU-hours."]}}